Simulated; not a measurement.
{"formula": "Y5Mo2O12", "space_group": "C2/m", "property": "surface energy and band edges", "of": {"face": "(1 1 -1)", "termination": "Y, with 2 O at 0.15 Å beneath it as cut"}, "method": {"name": "r²SCAN+U (U = 2.7 eV on Mo) on a slab", "program": "dft"}, "notes": ["The cut breaks 10.7 Y–O (2.27 to 2.31 Å), 3.6 Mo–O (1.98 Å) and 1.8 Mo–Mo (2.48 Å) bonds per nm², for the two new faces together.", "With a U, the d or f electrons at a face may have several states, and no other was sought.", "The slab is bare and stoichiometric. A learned potential (PET-OMat) chose its cut and starting positions, from which r²SCAN+U relaxed it, with its middle held.", "The remaining notes are on the crystal's structure and ground state.", "r²SCAN+U can choose the wrong magnetic order, or give one to a crystal that really has none."], "caution": "Some of these results are doubtful; see the notes after them.", "structure": {"cell": {"a": 12.273, "b": 5.713, "c": 7.51, "beta": 108.03}, "sites": [["Y", "2a", 0, 0, 0], ["Y", "4i", 0.3056, 0, 0.1397], ["Y", "4i", 0.3148, 0, 0.6776], ["Mo", "4h", 0, 0.2171, 0.5], ["O", "4i", 0.0004, 0, 0.2953], ["O", "4i", 0.4993, 0, 0.3188], ["O", "8j", 0.1549, 0.2521, 0.0752], ["O", "8j", 0.1632, 0.2552, 0.5823]], "relaxed_in": "r²SCAN+U (U = 2.7 eV on Mo)", "starting_structure": "a measured one from the Crystallography Open Database", "slab": {"atoms": 57, "thickness_A": 13.4, "surface_cell": {"a": 6.77, "b": 8.58, "gamma": 74.8}}}, "values": {"surface_energy_J_per_m2": null, "ionisation_energy_eV": null, "electron_affinity_eV": null}, "ground_state": {"method": "r²SCAN+U", "program": "dft", "energy_above_hull_meV_per_atom": 0, "magnetic_order": "ferromagnetic", "kind_of_order_is_decided_in_this_method": false}, "notes_on_the_results": {"notes": ["The slab, or the cell that it's set against, may not have kept the crystal's state of spins and orbitals, since the slab has under a quarter of that cell's gap. So its figures are unreliable, and none is given as a value.", "The remaining notes are on the crystal's structure and ground state.", "The magnetic order is undecided, since the lowest states are too close to rank with confidence.", "The gap depends on the order: in r²SCAN+U and on the same k-points, another state, with opposed spins and no net moment, has a gap that is 0.05 eV wider.", "Where a spin is spread over several atoms, as here, the gap in r²SCAN+U was mostly from a tenth to nearly all of HSE06's in our tests."], "on_the_method": {"known_error": "None applies, since it gives no value."}}, "run_times": {"this_property": ["The learned potential PET-OMat, first guess at the structure, which DFT may not use (19 atoms): 11 s on 4 vCPUs (Intel Xeon).", "The learned potential PET-OMat, screening and relaxations of candidate slabs, 3 runs (at most 96 atoms): from 62 s (1 face) to 9.3 min (14 faces) on 16 vCPUs (AMD EPYC), summing to 15 min.", "r²SCAN+U relaxation in a fixed cell, 6 runs (spin-polarised, cell with vacuum): from 13 min (38 atoms, 16 k-points, 10 steps) to 60 min (57 atoms, 49 k-points, 7 steps) on 16 vCPUs, summing to 2.7 h.", "r²SCAN+U relaxation in a fixed cell, 2 runs (spin-polarised, cell with vacuum): 36 min (95 atoms, 30 k-points, 8 steps) and 36 min (114 atoms, 8 k-points, 12 steps) on 32 vCPUs (AMD EPYC).", "r²SCAN+U single point, 9 runs (spin-polarised): from 34 s (19 atoms, 5×5×5 k-mesh) to 16 min (38 atoms, 100 k-points, cell with vacuum) on 16 vCPUs, summing to 46 min.", "r²SCAN+U single point, 4 runs (spin-polarised, cell with vacuum): from 5.7 min (57 atoms, 56 k-points) to 20 min (57 atoms, 100 k-points) on 32 vCPUs, summing to 40 min.", "r²SCAN+U single point with band energies (114 atoms, 15 k-points, bands at 17 k-points, spin-polarised, cell with vacuum): 17 min on 32 vCPUs (Intel Xeon).", "r²SCAN+U single point with band energies (19 atoms, 30 k-points, bands at 1 k-point, spin-polarised): 41 s on 4 vCPUs (Intel Xeon).", "r²SCAN+U single point with band energies (19 atoms, 75 k-points, bands at 1 k-point, spin-polarised): 27 s on 16 vCPUs (AMD EPYC).", "HSE06 single point with band energies (19 atoms, 30 k-points, bands at 5 k-points, spin-polarised): 2.5 min on 16 vCPUs (AMD EPYC).", "PBEsol+U single point (19 atoms, 12 k-points, spin-polarised): 19 s on 4 vCPUs (AMD EPYC).", "HSE06 single point, 2 runs (spin-polarised): 87 s (19 atoms, 30 k-points) and 83 min (38 atoms, 16 k-points, cell with vacuum) on 16 vCPUs (AMD EPYC).", "HSE06 single point (76 atoms, 6 k-points, spin-polarised, cell with vacuum): 2.3 h on 32 vCPUs (Intel Xeon).", "r²SCAN+U single point, with its SCF unconverged, 2 runs (95 atoms, 56 k-points, spin-polarised, cell with vacuum): 40 min to 1.8 h each on 32 vCPUs (AMD EPYC).", "r²SCAN+U single point, out of memory (95 atoms, 56 k-points, spin-polarised, cell with vacuum): 20 s on 32 vCPUs (AMD EPYC).", "Together these used 306 vCPU-hours.", "These runs were for 3 cuts of its faces together."]}}